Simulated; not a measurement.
{"formula": "Na2HgMnI6", "space_group": "R3", "property": "band gap", "method": {"name": "HSE06, without phonons or spin–orbit coupling, but for the values that name the coupling", "program": "dft", "known_error": "We have no test on such magnets, and in our tests on 44 magnetic insulators of 3d metals HSE06 missed the measured gap by 0.7 eV on average."}, "notes": ["Whether the gap is direct is judged in the zone of the magnetic cell, which is twice as large as the crystal's primitive cell and folds its bands.", "Excitations within a partly filled d shell can absorb light far below this gap.", "That is with the moments along c, and is only an estimate, since a magnet's band edges may be other states in the two methods.", "The remaining notes are on the crystal's structure and ground state.", "r²SCAN+U+rVV10 can choose the wrong magnetic order, or give one to a crystal that really has none."], "caution": "The crystal's structure or ground state is in some doubt; see the notes after the results.", "structure": {"cell": {"a": 7.498, "c": 22.037}, "sites": [["Na", "3a", 0, 0, 0], ["Na", "3a", 0, 0, 0.4952], ["Hg", "3a", 0, 0, 0.1662], ["Mn", "3a", 0, 0, 0.8282], ["I", "9b", 0.0073, 0.6849, 0.9076], ["I", "9b", 0.0104, 0.354, 0.4182]], "relaxed_in": "r²SCAN+U+rVV10 (U = 1.7 eV on Mn)", "starting_structure": "a calculated one from the Alexandria database"}, "values": {"band_gap_eV": 2.61, "gap_type": "direct", "least_direct_gap_eV": 2.61, "band_gap_with_spin_orbit_eV": 2.39, "sizes_of_the_largest_moments_within_atomic_spheres_μB": {"Mn": 4.64}}, "ground_state": {"method": "r²SCAN+U+rVV10", "program": "dft", "energy_above_hull_meV_per_atom": 46, "band_gap_eV": 2.02, "band_gap_with_spin_orbit_eV": 1.8, "magnetic_order": "antiferromagnetic"}, "notes_on_the_results": {"notes": ["The gap with spin–orbit coupling is HSE06's, less the 0.22 eV that the coupling takes from the gap in r²SCAN+U+rVV10 on this structure.", "The remaining notes are on the crystal's structure and ground state.", "The spins lie 7.5 Å or more apart and hardly couple, so they would be paramagnetic at all but the lowest temperatures.", "The ground state's band edges weren't searched for again with spin–orbit coupling, so its gap with that may be too wide."]}, "run_times": {"this_property": ["HSE06 single point with band energies (20 atoms, 12 k-points, bands at 10 k-points, spin-polarised): 2.7 min on 32 vCPUs (AMD EPYC)."]}}